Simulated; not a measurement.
{"formula": "Li2CuN", "space_group": "Pnma", "property": "effective masses", "method": {"name": "r²SCAN without spin–orbit coupling or phonons, as the bare bands' conductivity masses, averaged over each edge's carriers at 300 K", "program": "Our DFT code and BoltzTraP2 26.3.1"}, "notes": ["A carrier's mass is the harmonic mean over directions.", "The distance to the next band is the least at one k-point, among the states within 0.1 eV of the edge.", "Coordinates of k are in the reciprocal axes of the conventional cell."], "caution": "Some of these results are doubtful; see the notes after them.", "values": {"electron_mass_mₑ": 0.29, "electron_masses_by_direction_mₑ": {"along a": 0.22, "along c": 0.29, "along b": 0.41}, "electron_density_of_states_mass_mₑ": 0.29, "effective_density_of_conduction_states_at_300_K_per_cm3": 3.9e+18, "conduction_bottom_at": "Γ", "distance_to_the_next_conduction_band_eV": 0.92, "hole_mass_mₑ": 2.0, "hole_masses_by_direction_mₑ": {"along a": 1.2, "along b": 2.2, "along c": 4.3}, "hole_density_of_states_mass_mₑ": 4.9, "effective_density_of_valence_states_at_300_K_per_cm3": 2.7e+20, "valence_top_at": "near k = (0, 0.4, 0.4)", "distance_to_the_next_valence_band_eV": 0.0}, "structure": {"cell": {"a": 5.226, "b": 6.785, "c": 4.8}, "sites": [["Li", "8d", 0.1383, 0.0808, 0.205], ["Cu", "4c", 0.0923, 0.25, 0.7273], ["N", "4c", 0.3568, 0.25, 0.4772]], "relaxed_in": "r²SCAN", "starting_structure": "a calculated one from the Alexandria database"}, "ground_state": {"method": "r²SCAN", "program": "our DFT code", "energy_above_hull_meV_per_atom": 0, "magnetic_order": "none"}, "notes_on_the_results": {"notes": ["The gap of these bands, 0.17 eV, is well under HSE06's with spin–orbit coupling, 0.83, so a light band's mass is probably too light.", "The remaining notes are on the crystal's structure and ground state.", "An estimate puts this formula's other structure higher. It rests on a stored DFT result in VASP's r²SCAN, shifted by a fit to the scale of our DFT code's r²SCAN. Only the shift depends on a structure that a learned potential relaxed.", "In r²SCAN, a gap as narrow as this crystal's is often half the real one, or less."], "on_the_method": {"known_error": "These bands' gap is far from HSE06's, which our tests don't cover, and a light band's mass can then be off by a factor of two or more."}}, "run_times": {"this_property": ["Our DFT code, r²SCAN single point with band energies, 6 runs (16 atoms, 144 k-points): from 5 s (bands at 320 k-points) to 13 s (bands at 253 k-points) on 16 vCPUs, summing to 50 s.", "Our DFT code, r²SCAN single point with band energies (16 atoms, 144 k-points, bands at 1 k-point): 11 s on 4 vCPUs (Intel Xeon).", "BoltzTraP2, band interpolation and Boltzmann transport (16 atoms, 6 bands, 657 irreducible k-points): 17 s on 4 vCPUs (AMD EPYC).", "Together these used 15 vCPU-minutes."]}}